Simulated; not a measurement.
{"step": "Si–H + H on an anion → bare Si + H₂, in a cell of charge +1", "site": "a dangling bond on Si, backed by two Si and one O", "place": "0.5 Å into the Si from interface 1, the upper (001) face of Si under SiO₂", "stack": "HfO₂/SiO₂ on Si(001) (model 2)", "series": ["H that takes the H off one passivated site (at H100, a dangling bond on Si, backed by two Si and one O) in a stack of HfO₂/SiO₂ on Si(001) (model 2), by that H"], "model": "The clean cell has 289 atoms and is 10.9 × 10.9 Å in the plane. It repeats 16 Å of Si, 6 Å of amorphous SiO₂, 11 Å of amorphous HfO₂ and 6 Å of amorphous SiO₂, with no vacuum. The cell is a periodic stack of 16 Å of Si(001), at its own r²SCAN lattice in the plane, and 11 Å of amorphous HfO₂, of about 9.3 g/cm³, with 6 Å of amorphous SiO₂ between them on each side. The channel's two faces have 24 Si–O and 4 Si–H bonds, and 2 Si–Si between their own atoms. The film has just enough oxygen to close every shell. The learned potentials NEP89 and PET-MAD melted the film and cooled it over about 160 ps, with restraints that kept the faces' chosen bonds, the layers and a small dipole, and kept it from crystallising. It was chosen from several such quenches for a clean gap and a weak field in the channel, in r²SCAN. r²SCAN made and undid 48 defects in it, to let it settle, and relaxed its atoms and its period. A real interface has many local structures, and this is only one model. The disorder of so small a cell leaves a built-in field of about 0.6 V/nm in the film, in HSE06, which shifts its levels with depth.", "method": "Plane-wave PAW DFT in our DFT code, with waves that fade out about a cutoff of 510 eV and end at 561, the one k-point (¼, ¼, ¼) and 0.01 eV of Gaussian smearing. A model of springs sketched routes for this step, with its possible partners and the sides from which they meet. A learned potential followed those, and proposed 2 routes. The meta-GGA r²SCAN took a single point at each one's top, and relaxed the ends of each, with all atoms free in a fixed lattice. It ran a climbing-image nudged elastic band of five inner images on 1 of them. The screened hybrid HSE06 then relaxed that route's ends and band again. The values in the double range-separated hybrid HISS are single points on HSE06's structures. A charge's periodic images are removed by this study's own solution of Komsa and Pasquarello's model for layered dielectrics. A band edge is the bulk's in the same functional, lined up by the potential in its layer. Every functional's start, top and end were solved with a search for lower electronic states. This is one step at one site of one model, and another mechanism can be lower. The energies have no vibrations, tunnelling or temperature.", "known_errors": "Against 10 measured activation energies of H₂'s reaction with dangling bonds and of the H's loss, with zero-point terms, HSE06 was 0.35 eV off on average (16% of their size). That missed our marks, but beat predicting no change between like cases. The others' mean misses were: HISS 0.36 eV (17%), r²SCAN 0.39 eV (18%). At the Si and Ge of a channel, its barriers counted from H₂ in the gas were on average 0.33 eV too low (21%), and its energies to free an H atom 0.48 eV too high (18%). Some of the measured barriers count from H₂ dissolved in the oxide, which could move that first error by 0.1 eV (6%) either way. Those are all in Si, SiGe, SiC or SiO₂, and no other material's, passivant's or step's energy was checked. This stack's HSE06 barrier for holes from Si into amorphous SiO₂, as a mean over its interfaces, is 0.63 eV (14%) under the median of 4 laboratories' measurements. This stack's HSE06 barrier for holes from amorphous HfO₂ into amorphous SiO₂, as a mean over its interfaces, is 0.32 eV (32%) under the median of 2 laboratories' measurements. This stack's HSE06 barrier for electrons from the valence edge of Si into amorphous SiO₂, as a mean over its interfaces, is 0.60 eV (14%) under the median of 2 laboratories' measurements. In 162 cases drawn at random, a wider search from another seed found a top over 0.1 eV lower in r²SCAN for 11, by up to 1.05 eV (65% of its barrier). In 124 cases, VASP's r²SCAN barrier on the same structures differed by 0.01 eV on average (0.9%). A site alone was relaxed once from the clean stack's structure, with no search for lower forms. ", "notes": ["In r²SCAN another route's start, with the reactants placed otherwise, lies 0.22 eV under this one's, so the barrier from there is that much higher."], "conventions": "The reaction energy is the end's less the start's. Each is this route's own local minimum, with the reactants or the products side by side, and their lowest form can lie well under it. Atoms keep their numbers in the clean stack, but for added ones and the site's own H, which follow those, and z runs across the layers. Each near atom is given in one periodic image, so a bond may cross the cell's edge. An IAO charge is an atom's charge in our DFT code's intrinsic atomic orbitals. This thin cell's gap is wider than the bulk's, so it can hold a carrier on atoms that it would leave in a thick layer.", "bonds_in_HSE06": {"broken": ["Si89–H290", "O105–H291"], "formed": ["H290–H291"]}, "barrier_eV": {"HSE06": 0.85, "HISS": 0.96, "r²SCAN": 0.74}, "reverse_barrier_eV": {"HSE06": 0.72, "HISS": 0.79, "r²SCAN": 0.73}, "reaction_energy_eV": {"HSE06": 0.13, "HISS": 0.17, "r²SCAN": 0.01}, "eV over the neutral dangling bond alone, H₂ in the gas and a hole at the valence edge of Si": {"start": {"HSE06": -0.45, "HISS": -0.62, "r²SCAN": -0.08}, "top": {"HSE06": 0.4, "HISS": 0.33, "r²SCAN": 0.66}, "end": {"HSE06": -0.32, "HISS": -0.45, "r²SCAN": -0.07}}, "agreement_of_the_functionals": {"spread_of_the_barrier": "0.22 eV, or 26% of HSE06's barrier", "all_give_the_reaction_energy_one_sign": true}, "paths": {"HSE06": {"distance_along_it_angstrom": [0.0, 0.7, 1.33, 2.0, 2.81, 3.75, 4.54], "uncorrected_energy_eV": [0.0, 0.03, 0.11, 0.87, 0.4, 0.23, 0.21], "lengths_angstrom": {"Si89–H290": [1.49, 1.5, 1.51, 1.72, 2.24, 2.64, 2.66], "O105–H291": [0.97, 0.97, 0.98, 1.4, 2.16, 2.81, 3.41], "H290–H291": [2.78, 2.31, 1.8, 0.94, 0.76, 0.75, 0.75]}}, "r²SCAN": {"distance_along_it_angstrom": [0.0, 1.04, 1.97, 2.62, 3.45, 4.17, 4.69], "uncorrected_energy_eV": [0.0, 0.05, 0.76, 0.37, 0.15, 0.1, 0.1], "lengths_angstrom": {"Si89–H290": [1.49, 1.5, 1.72, 2.14, 2.59, 2.87, 2.93], "O105–H291": [0.98, 0.98, 1.39, 2.02, 2.59, 3.03, 3.41], "H290–H291": [2.82, 2.11, 0.95, 0.76, 0.75, 0.75, 0.75]}}}, "hydrogen's_vibrations_in_r²SCAN": {"moving_atoms_with_all_others_held": ["H290", "H291"], "harmonic_modes_per_cm": {"start": [444, 636, 754, 1188, 2126, 3418], "top": ["711i", 663, 980, 1233, 1452, 1692], "end": [60, 92, 109, 160, 266, 4351]}, "zero_point_energy_to_add_eV": {"barrier": {"H": -0.158, "D": -0.112}, "reverse_barrier": {"H": 0.061, "D": 0.043}, "reaction_energy": {"H": -0.219, "D": -0.155}}}, "rates": {"about": "Estimates as (kT/h) exp(−barrier/kT), with any zero-point term above, and with no entropy or tunnelling. They are for atoms that already lie as at that end, so the supply of a reactant isn't in them. A barrier under 0.15 eV has none, nor has a path with no top between its ends, or an end that is held or that lies over a dip. The isotope ratio is from the harmonic partition functions of the modes above. An error of 0.1 eV is a factor of 18 at 125 °C, and of 6 at 400 °C.", "forward at 125 °C": {"log10_per_second": {"HSE06": 4.2, "HISS": 2.8, "r²SCAN": 5.6}, "spread_in_decades": 2.8, "rate_over_that_with_D_for_every_moving_H": 4.6}, "forward at 400 °C": {"log10_per_second": {"HSE06": 8.0, "HISS": 7.1, "r²SCAN": 8.8}, "spread_in_decades": 1.7, "rate_over_that_with_D_for_every_moving_H": 2.7}, "reverse at 125 °C": {"log10_per_second": {"HSE06": 3.0, "HISS": 2.1, "r²SCAN": 2.9}, "spread_in_decades": 0.9, "rate_over_that_with_D_for_every_moving_H": 1.9}, "reverse at 400 °C": {"log10_per_second": {"HSE06": 7.3, "HISS": 6.8, "r²SCAN": 7.2}, "spread_in_decades": 0.5, "rate_over_that_with_D_for_every_moving_H": 2.0}}, "electrons_in_HSE06": {"gap of Si, eV": 1.13, "start": {"iao_charges": {"H290": -0.1, "H291": 0.42, "Si89": 0.63, "O105": -0.73}}, "top": {"iao_charges": {"H290": -0.09, "H291": 0.25, "Si89": 0.77, "O105": -0.81}, "localised orbitals over the valence edge of Si": [{"eV": 1.32, "spin": "both", "filling": 0.0, "largest_shares": {"Si89": 0.13, "Si83": 0.07, "H290": 0.06, "H291": 0.05}}]}, "end": {"iao_charges": {"H290": 0.02, "H291": 0.02, "Si89": 0.84, "O105": -0.91}, "localised orbitals over the valence edge of Si": [{"eV": 0.81, "spin": "both", "filling": 0.0, "largest_shares": {"Si89": 0.33, "Si83": 0.05}}]}}, "ends_in_HSE06": {"start": [{"atom": "H290", "bonds_angstrom": {"Si89": 1.49}}, {"atom": "H291", "bonds_angstrom": {"O105": 0.974}}, {"atom": "Si89", "bonds_angstrom": {"H290": 1.49, "O97": 1.663, "Si83": 2.323, "Si86": 2.337}, "bond_angles_degrees": [102.7, 105.5, 108.8, 112.3, 112.9, 114.0]}, {"atom": "O105", "bonds_angstrom": {"H291": 0.974, "Si146": 1.775, "Si94": 1.854}, "bond_angles_degrees": [104.0, 105.3, 150.7]}], "end": [{"atom": "H290", "bonds_angstrom": {"H291": 0.751}}, {"atom": "H291", "bonds_angstrom": {"H290": 0.751}}, {"atom": "Si89", "bonds_angstrom": {"O97": 1.605, "Si83": 2.281, "Si86": 2.285}, "bond_angles_degrees": [113.5, 114.9, 123.4]}, {"atom": "O105", "bonds_angstrom": {"Si94": 1.616, "Si146": 1.636}, "bond_angles_degrees": [164.3]}]}, "near_atoms_in_HSE06_angstrom": {"start": {"H291": [-1.11, -0.23, -0.18], "H290": [1.63, -0.68, -0.24], "O105": [-1.48, 0.63, 0.09], "Si89": [1.0, -1.35, -1.41], "Si94": [-1.27, 1.69, -1.42], "Si146": [-2.06, 0.4, 1.75], "O97": [-0.23, -2.28, -0.79], "Si86": [-0.15, 0.17, -2.78], "O255": [-2.1, -1.21, 1.75], "O99": [-0.27, 2.83, -0.87], "O283": [-0.99, 1.03, 2.75], "O229": [-3.51, 1.11, 1.68], "Si96": [-1.4, -3.4, -1.11], "Si176": [-2.09, -2.85, 1.84], "O107": [-2.1, -3.56, 0.38], "Si83": [2.48, -2.56, -2.72], "Si73": [1.26, 1.54, -4.04], "Si78": [-1.65, -1.17, -3.99], "O104": [-4.57, -0.61, 0.17], "Si87": [-3.02, -2.43, -2.5], "Si85": [-2.99, 2.82, -2.6], "O180": [1.81, -3.14, 3.51], "Si196": [-5.0, 0.68, 1.07], "O136": [4.91, 0.5, 2.36], "Si75": [1.07, -3.97, -3.95], "Si74": [3.8, -1.13, -4.05]}, "top, those over 0.1 Å from the start": {"H291": [0.0, 0.0, 0.0], "H290": [0.85, -0.4, -0.09], "O105": [-1.22, 0.67, 0.12], "Si89": [0.75, -1.33, -1.53], "Si94": [-1.27, 1.65, -1.3], "Si146": [-1.93, 0.39, 1.64], "O97": [-0.24, -2.43, -0.89], "Si86": [-0.28, 0.23, -2.86], "O229": [-3.39, 1.11, 1.57], "Si96": [-1.47, -3.49, -1.13], "Si83": [2.49, -2.48, -2.63], "O136": [5.02, 0.51, 2.36]}, "end, those over 0.1 Å from the start": {"H291": [1.64, -0.21, 0.38], "H290": [1.91, -0.89, 0.56], "O105": [-1.59, 0.87, 0.15], "Si89": [0.85, -1.51, -1.79], "Si94": [-1.3, 1.68, -1.21], "O97": [-0.12, -2.44, -0.92], "Si86": [-0.23, 0.27, -2.75], "O229": [-3.57, 1.06, 1.79], "Si83": [2.6, -2.6, -2.77]}}, "run_times": ["r²SCAN relaxation in our DFT code (289 atoms): 183 s on 16 vCPUs (AMD EPYC).", "r²SCAN single point with a search for lower states in our DFT code, 5 runs (288 to 290 atoms): 187 to 494 s each on 32 vCPUs (AMD EPYC, Intel Xeon).", "sketches of the reaction's routes from a model of springs: 3 s on 2 vCPUs (AMD EPYC).", "searches for saddles and their ends with a learned potential, and not DFT (290 atoms): 18 s on one shared H100.", "r²SCAN single point in our DFT code, 2 runs (290 atoms): 76 to 107 s each on 16 vCPUs (AMD EPYC, Intel Xeon).", "r²SCAN relaxation of a reaction's end in our DFT code, 5 runs (288 to 290 atoms): 281 to 1,028 s each on 16 vCPUs (AMD EPYC, Intel Xeon).", "r²SCAN elastic band in our DFT code (290 atoms): 969 s on 32 vCPUs (AMD EPYC).", "HSE06 relaxation in our DFT code (289 atoms): 627 s on 32 vCPUs (AMD EPYC).", "HSE06 single point with a search for lower states in our DFT code, 2 runs (288 to 289 atoms): 57 to 73 s each on one H200.", "HSE06 relaxation of a reaction's end in our DFT code, 2 runs (288 to 290 atoms): 28 to 33 s each on one H200.", "HSE06 relaxation of a reaction's end in our DFT code (290 atoms): 26 s on one H100.", "HSE06 elastic band in our DFT code (290 atoms): 4,194 s on 60 vCPUs (AMD EPYC).", "HSE06 single point with a search for lower states in our DFT code, 3 runs (290 atoms): 2,344 to 2,937 s each on 60 vCPUs (AMD EPYC, Intel Xeon).", "HISS single point with a search for lower states in our DFT code, 3 runs (290 atoms): 1,448 to 4,189 s each on 60 vCPUs (AMD EPYC, Intel Xeon).", "HISS single point with a search for lower states in our DFT code, 2 runs (288 to 289 atoms): 76 to 122 s each on one H200.", "r²SCAN displacements of hydrogen in our DFT code, 3 runs (290 atoms): 551 to 1,759 s each on 16 vCPUs (AMD EPYC, Intel Xeon)."]}